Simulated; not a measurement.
{"what": "The passage of one Cs atom through monolayer 1H-NbS₂ with one S vacancy in the upper face.", "series": ["Metals through monolayer 1H-NbS₂ with one S vacancy in the upper face (the metal changes)", "Cs through openings in monolayer 1H-NbS₂ (the opening changes)", "Cs through sheets with one chalcogen vacancy in the upper face (the sheet changes)"], "method": "Plane-wave PAW DFT in our DFT code, with a smooth cutoff about 330 eV, Gaussian smearing of 0.1 eV, a dipole correction and a search for lower electronic states at each minimum and top. Structures, and every value that names no other method, are from rev-vdW-DF2 on a shifted 2×2 k-mesh, at its own lattice constant. The values of r²SCAN+rVV10, RPBE are single points at those structures, and not their own minima or saddles. RPBE has no dispersion. In our tests r²SCAN+rVV10 made cells of this sheet magnetic with no guest, which is probably false and makes that method's values noisy. Each value under energies includes the change that rev-vdW-DF2 gave on a shifted 4×4 k-mesh. The periodic cell is neutral, with one guest, and the sheet free-standing, with no substrate, metal film or field. Energies are static, with no zero-point or thermal terms, and with collinear spin and no spin–orbit coupling.", "search": "The learned potential PET-MAD-S 1.6 proposed the structures: it dropped the atom on up to ten spots of each face (or of one, where they're alike) and put it at 16 random places in the sheet, all within 2.5 Å of the defect's middle, and relaxed 10 ways through, of which 3 had their minima relaxed in DFT. The minima and tops given here were then relaxed in rev-vdW-DF2, with every atom free and the cell fixed, the tops by a climbing elastic band. The atom was also dropped into the widest channel in rev-vdW-DF2 itself. The path is the lowest over all those hops, which may be joined through copies by symmetry. Hops that looked far lower than the highest weren't climbed. No path was tried on which the atom stays behind in place of one of the sheet's, so a lower route may exist.", "lab_check": "The barriers are unchecked, as we found no measured one for a metal's passage through a known opening. Against related measurements, mostly on supported sheets or bulk crystals, r²SCAN+rVV10 missed two of our marks. Taking a top under the free atom's energy plus 0.3 eV as passable, it gave 4 of 5 reported outcomes (3 of them inferred with DFT's help), but not the only one that was blocked, Au at bilayer silica. For K on graphene it gave a binding 46% (0.46 eV) stronger, and a height just over 7% lower, than those on graphite, against marks of 25% and 7%. It met our marks on 6 bond lengths in graphene's holes (1.2% off on average; 4 are EXAFS fits of N-doped carbon powders) and on adatoms' sites and magnetism (5 of 6 right, but not Co's site).", "known_errors": "The search can miss a lower path or minimum. A second one, with other random starts and twice the effort, moved 5 of 58 random cases' barriers by over 0.1 eV: one down by 0.4 eV (53%), and four up by 8 to 14%. Another learned potential led DFT to a barrier over 0.1 eV lower in 2 of 27 (by 4 to 5%), and to such a deeper minimum in 1 of 28 (by 7% of its binding). Cells about twice as large moved 10 barriers by 0.05 eV on average (1.5% of their mean, but 45% of the smallest), and their binding energies by up to 7%, though the cases that depend most on the k-mesh weren't among them. In 4 cases VASP, on the same structures, differed by up to 0.02 eV in the barrier (at most 8%) and up to 0.13 eV in the binding energy (29% of that one).", "definitions": "A minimum counts if the guest has pulled none of the sheet's atoms from its place and lies within 3.3 Å of the defect's axis, or else only where no other was found. A landing is the lowest such one that an atom dropped from that side relaxed into, which can lie within the sheet, or at which the proposed paths stopped at over 2.1 Å from the middle on that side, if the way from there has the same top. A barrier is the path's top over that landing, so it leaves out the energy to get away again afterwards. The binding energy is the free atom's and the empty sheet's, less that of the deepest minimum that counts, which needn't lie on the path. A height is over the sheet's middle plane, as that lies about the atom. The solid metal is bcc Cs.", "empty_sheet": {"cell": "Nb16S31", "unstrained_lattice_constant_A": 3.332, "faces_are_alike": false, "widest_straight_channel_radius_to_the_nuclei_A": 1.91, "cell_moment_muB": {"rev-vdW-DF2": 0.0, "r²SCAN+rVV10": 0.02, "RPBE": 0.0}, "work_function_of_the_upper_face_eV": 6.08, "about": "This is the lowest form that was found from starts near the plain cut. One whose atoms have hopped to other sites could be lower.", "largest_move_as_the_opening_relaxed_A": 0.56}, "free_atom_moment_muB": {"rev-vdW-DF2": 1.0, "r²SCAN+rVV10": 1.0, "RPBE": 1.0}, "energies": {"barrier_from_above_eV": {"rev-vdW-DF2": 7.7, "r²SCAN+rVV10": 8.23, "RPBE": 7.92}, "barrier_from_below_eV": {"rev-vdW-DF2": 7.67, "r²SCAN+rVV10": 8.21, "RPBE": 7.92}, "binding_energy_eV": {"rev-vdW-DF2": 3.54, "r²SCAN+rVV10": 3.82, "RPBE": 3.05}, "top_over_the_free_atom_eV": {"rev-vdW-DF2": 4.17, "r²SCAN+rVV10": 4.4, "RPBE": 4.87}, "deepest_minimum_over_the_solid_metal_eV": {"rev-vdW-DF2": -2.82}, "top_over_the_solid_metal_eV": {"rev-vdW-DF2": 4.88}, "deepest_minimum_over_an_adatom_on_the_perfect_sheet_eV": {"rev-vdW-DF2": 0.23, "r²SCAN+rVV10": 0.04, "RPBE": 0.26}, "top_over_an_adatom_on_the_perfect_sheet_eV": {"rev-vdW-DF2": 7.94, "r²SCAN+rVV10": 8.27, "RPBE": 8.17}}, "agreement": {"barrier_from_above": "The 3 functionals span 0.53 eV (7% of rev-vdW-DF2's value), and agree on the sign.", "binding_energy": "The 3 functionals span 0.77 eV (22% of rev-vdW-DF2's value), and agree on the sign.", "top_over_the_free_atom": "The 3 functionals span 0.70 eV (17% of rev-vdW-DF2's value), and agree on the sign."}, "rates": {"about": "log₁₀ of the passages a second of an atom at the upper landing, by Arrhenius's law with an assumed, and not calculated, attempt frequency of 10¹³ per second. It leaves out getting away on the far side, and the atom's leaving by easier ways.", "at_100_C": {"rev-vdW-DF2": -91.0, "r²SCAN+rVV10": -98.2, "RPBE": -94.0, "spread_in_decades": 7.2}, "at_400_C": {"rev-vdW-DF2": -44.6, "r²SCAN+rVV10": -48.6, "RPBE": -46.3, "spread_in_decades": 4.0}}, "landing_from_above": {"height_A": 3.22, "nearest_neighbours_A": {"S": [3.79, 3.79, 3.8, 3.8, 3.8, 3.81], "Nb": [4.23, 4.23, 4.24]}, "guest_hirshfeld_moment_muB": 0.0, "guest_bader_charge_e": 0.87, "largest_move_of_a_sheet_atom_A": 0.11, "cell_moment_muB": {"rev-vdW-DF2": 0.0, "r²SCAN+rVV10": 0.54, "RPBE": 0.0}, "work_function_of_the_upper_face_eV": 4.75}, "landing_from_below": {"height_A": -4.11, "nearest_neighbours_A": {"S": [3.31, 3.42, 3.43]}, "guest_hirshfeld_moment_muB": 0.0, "guest_bader_charge_e": 0.89, "largest_move_of_a_sheet_atom_A": 0.12, "cell_moment_muB": {"rev-vdW-DF2": 0.0, "r²SCAN+rVV10": 1.06, "RPBE": 0.0}, "work_function_of_the_upper_face_eV": 6.02}, "top_of_the_path": {"height_A": -0.88, "nearest_neighbours_A": {"S": [2.84, 2.89, 3.19, 3.27, 3.44, 3.67], "Nb": [3.08, 3.2, 3.23, 3.61, 3.71]}, "guest_hirshfeld_moment_muB": 0.0, "guest_bader_charge_e": 0.64, "sheet_bonds_opened": ["Nb–S from 2.38 to 5.80 Å", "Nb–S from 2.43 to 4.12 Å", "Nb–S from 2.49 to 4.69 Å"], "sheet_bonds_made": ["Nb–S from 5.11 to 2.57 Å", "Nb–S from 3.93 to 2.39 Å", "Nb–S from 3.97 to 2.47 Å"], "largest_move_of_a_sheet_atom_A": 2.36, "cell_moment_muB": {"rev-vdW-DF2": 0.0, "r²SCAN+rVV10": 0.08, "RPBE": 0.0}, "work_function_of_the_upper_face_eV": 5.82, "energy_of_bending_the_sheet_alone_eV": 5.22}, "lower_minimum_away_from_the_opening": {"under_the_deepest_that_counts_eV": 0.08, "height_A": 4.27, "from_the_axis_A": 5.22, "nearest_neighbours_A": {"S": [3.29, 3.33, 3.4]}}, "path": {"about": "From above to below, in rev-vdW-DF2, without the finer mesh. Energies count from the landing from above, and the images' include the smearing's entropy.", "steps": [{"minimum_eV": 0.0, "height_A": 3.22, "nearest_neighbours_A": {"S": [3.79, 3.79, 3.8, 3.8, 3.8, 3.81], "Nb": [4.23, 4.23, 4.24]}}, {"hop": "climbed", "top_eV": 7.72, "images_height_A": [3.22, 2.73, 2.74, 1.2, -0.88, -3.59, -4.11, -4.19, -4.11], "images_eV": [0.0, 1.14, 2.53, 5.57, 7.73, 3.95, 1.43, 0.2, 0.03], "images_cell_moment_muB": [0, 0, 0, 0, 0, 0, 0, 0, 0]}, {"minimum_eV": 0.03, "height_A": -4.11, "nearest_neighbours_A": {"S": [3.31, 3.42, 3.43]}}], "crosses_this_far_from_the_axis_A": 1.0, "higher_paths_tops_eV": [7.86, 8.22]}, "structures": {"about": "Cartesian positions in Å, from rev-vdW-DF2, of the guest and of 24 of the sheet's atoms about its way.", "cell": [[13.329, 0.0, 0.0], [-6.664, 11.543, 0.0], [0.0, 0.0, 17.0]], "empty": ["Nb -1.89 1.09 -0.05", "S 0.00 0.00 -1.00", "Nb -3.37 3.80 0.00", "S -1.65 2.89 1.57", "S -1.70 2.93 -1.62", "Nb 0.01 -2.19 -0.06", "S 1.67 -2.87 1.56", "S 1.69 -2.93 -1.63", "Nb 1.90 1.09 -0.06", "S 3.32 -0.01 1.56", "S 3.38 0.00 -1.63", "Nb 0.00 3.83 -0.02", "S 1.65 2.88 1.57", "S 1.69 2.93 -1.63", "Nb 3.33 -1.92 -0.03", "Nb 3.37 3.80 0.00", "Nb -4.98 1.02 0.00", "S -3.33 -0.01 1.57", "S -3.38 0.00 -1.62", "S -5.02 2.90 1.59", "Nb -1.61 -4.82 0.00", "Nb -3.31 -1.92 -0.02", "S -1.67 -2.87 1.57", "S -1.69 -2.93 -1.63"], "landing_from_above": ["Cs -0.01 0.01 3.48", "Nb -1.89 1.10 -0.15", "S 0.00 0.00 -1.08", "Nb -3.37 3.81 0.02", "S -1.63 2.84 1.55", "S -1.70 2.97 -1.65", "Nb 0.00 -2.19 -0.14", "S 1.64 -2.83 1.55", "S 1.71 -2.96 -1.64", "Nb 1.89 1.10 -0.15", "S 3.27 -0.01 1.55", "S 3.42 -0.01 -1.65", "Nb 0.00 3.84 -0.04", "S 1.63 2.84 1.55", "S 1.70 2.97 -1.65", "Nb 3.32 -1.91 -0.04", "Nb 3.37 3.81 0.02", "Nb -4.98 1.01 0.02", "S -3.27 -0.01 1.55", "S -3.42 -0.01 -1.65", "S -5.00 2.89 1.62", "Nb -1.61 -4.82 0.02", "Nb -3.32 -1.91 -0.04", "S -1.64 -2.83 1.55", "S -1.71 -2.96 -1.64"], "landing_from_below": ["Cs -0.98 -0.56 -3.99", "Nb -1.90 1.11 0.02", "S 0.00 0.00 -0.88", "Nb -3.37 3.81 -0.02", "S -1.66 2.92 1.58", "S -1.68 2.90 -1.62", "Nb 0.01 -2.20 0.02", "S 1.70 -2.90 1.58", "S 1.67 -2.90 -1.62", "Nb 1.92 1.10 0.00", "S 3.35 -0.02 1.58", "S 3.37 0.00 -1.62", "Nb 0.00 3.83 -0.02", "S 1.66 2.91 1.58", "S 1.69 2.91 -1.62", "Nb 3.32 -1.92 -0.02", "Nb 3.37 3.80 -0.01", "Nb -4.99 1.02 0.00", "S -3.36 -0.02 1.58", "S -3.38 0.01 -1.61", "S -5.02 2.90 1.57", "Nb -1.61 -4.83 0.00", "Nb -3.32 -1.92 -0.02", "S -1.69 -2.89 1.58", "S -1.68 -2.92 -1.61"], "top_of_the_path": ["Cs -0.89 0.42 -1.19", "Nb -2.86 2.78 -1.38", "S 1.54 -0.99 -1.67", "Nb -3.81 3.94 0.99", "S -1.71 2.81 0.75", "S -1.08 3.28 -2.77", "Nb 0.20 -2.46 -0.21", "S 1.70 -2.84 1.58", "S 1.81 -3.63 -1.64", "Nb 2.13 0.96 -0.29", "S 3.18 -0.12 1.52", "S 3.92 0.14 -1.72", "Nb 0.07 3.94 -0.55", "S 1.41 2.74 1.24", "S 1.90 2.89 -1.84", "Nb 3.31 -1.99 -0.28", "Nb 3.29 3.87 0.06", "Nb -5.08 0.85 0.42", "S -3.21 -0.03 1.61", "S -3.75 0.38 -1.65", "S -5.31 2.71 2.26", "Nb -1.67 -4.86 0.12", "Nb -3.41 -1.85 0.04", "S -1.59 -2.75 1.50", "S -1.76 -2.88 -1.59"]}, "run_times": ["relaxation with rev-vdW-DF2 in our DFT code (3 atoms): 11 s on 8 vCPUs (AMD EPYC).", "starting structures, relaxed by the learned potential PET-MAD-S 1.6 (47 atoms): 49 s on 4 vCPUs (AMD EPYC).", "rev-vdW-DF2 relaxations in our DFT code, with searches for lower electronic states, 23 runs (47 to 48 atoms): 53 to 192 s each on 16 vCPUs (AMD EPYC, Intel Xeon).", "a search for resting places and paths, by the learned potential PET-MAD-S 1.6 (48 atoms): 551 s on 8 vCPUs (AMD EPYC).", "rev-vdW-DF2 climbing elastic band in our DFT code, with a search for lower electronic states at its top, 3 runs (48 atoms): 258 to 784 s each on 16 vCPUs (AMD EPYC, Intel Xeon).", "single points in our DFT code, with searches for lower electronic states, by rev-vdW-DF2, r²SCAN+rVV10, RPBE, 5 runs (1 to 48 atoms): 29 to 1,341 s each on 16 vCPUs (AMD EPYC, Intel Xeon).", "single points in our DFT code, with searches for lower electronic states, by rev-vdW-DF2 (47 atoms): 121 s on 16 vCPUs (Intel Xeon).", "rev-vdW-DF2 relaxation of the solid metal in our DFT code (1 atoms): 21 s on 8 vCPUs (AMD EPYC)."]}